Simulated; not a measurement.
{"series": "addition to dangling bonds, as the site changes (reaction: SiCl₂(g) → SiCl₂*; crystal: Si; face: (001)-2×1 with rebonded SB steps; cover of the other sites: none)", "what_changes": "the site", "about": "These values are gathered from the members' own records, and the series may have further members that aren't given here. A pair of members is compared in the methods that have both. The methods disagree on it if two put it in opposite orders, each by more than any stated margin, and it's otherwise too close to tell if one is within that margin. Signs are counted likewise. A percentage is null where the mean size is within the margin. Agreement between methods doesn't show that they're right.", "quantities": [{"quantity": "the largest rise on the whole way from the reactants to the products, any desorption included, in eV", "methods_and_checks": ["Plane-wave PAW DFT on slabs in the DFT code, with no zero-point terms. A learned potential proposed the structures, r²SCAN+rVV10 converged them, and any other method is a single point on those. This sort of step missed our check against measurements. Against the measured activation energy of acetylene's sticking on Si(001), with zero-point terms added and the lowest of our mechanisms, r²SCAN+rVV10 was 0.50 eV too low (311% of its size). On the same structures the error was 0.48 eV (302%) in HSE06-D3(BJ), 0.41 eV (255%) in rev-vdW-DF2, 0.01 eV (6%) in RPBE. An apparent activation energy of sticking is only a rough measure of the saddle's energy from the gas. RPBE has no dispersion term, so can put a state that dispersion binds, as it does a large adsorbed molecule, far too high. The methods' agreement is therefore also counted without it."], "members": [{"member": "at the two atoms of the upper terrace's last dimer (bare Si and bare Si)", "note": "No saddle was found. Its own record lists a doubt.", "r²SCAN+rVV10": 0.0}, {"member": "at two neighbouring rebonded atoms at a step's foot (bare Si and bare Si)", "note": "No saddle was found. Its own record lists a doubt.", "r²SCAN+rVV10": 0.0}]}, {"quantity": "the reaction energy, in eV", "methods_and_checks": ["Plane-wave PAW DFT on slabs in the DFT code, with no zero-point terms. A learned potential proposed the structures, r²SCAN+rVV10 converged them, and any other method is a single point on those. This sort of step missed our check against measurements. Against the measured activation energy of acetylene's sticking on Si(001), with zero-point terms added and the lowest of our mechanisms, r²SCAN+rVV10 was 0.50 eV too low (311% of its size). On the same structures the error was 0.48 eV (302%) in HSE06-D3(BJ), 0.41 eV (255%) in rev-vdW-DF2, 0.01 eV (6%) in RPBE. An apparent activation energy of sticking is only a rough measure of the saddle's energy from the gas. RPBE has no dispersion term, so can put a state that dispersion binds, as it does a large adsorbed molecule, far too high. The methods' agreement is therefore also counted without it."], "members": [{"member": "at the two atoms of the upper terrace's last dimer (bare Si and bare Si)", "note": "Its own record lists a doubt.", "r²SCAN+rVV10": -2.68, "HSE06-D3(BJ)": -2.73, "rev-vdW-DF2": -2.24, "RPBE": -1.87}, {"member": "at two neighbouring rebonded atoms at a step's foot (bare Si and bare Si)", "note": "Its own record lists a doubt.", "r²SCAN+rVV10": -3.21, "HSE06-D3(BJ)": -3.26, "rev-vdW-DF2": -2.72, "RPBE": -2.15}], "agreement": {"margin": 0.03, "all methods but RPBE": {"on_each_member's_sign": {"agree": 2, "disagree": 0}, "on_each_pair's_order": {"agree": 1, "disagree": 0}}, "all methods": {"on_each_member's_sign": {"agree": 2, "disagree": 0}, "on_each_pair's_order": {"agree": 1, "disagree": 0}}, "HSE06-D3(BJ) against r²SCAN+rVV10": {"on_each_member's_sign": {"agree": 2, "disagree": 0}, "on_each_pair's_order": {"agree": 1, "disagree": 0}, "mean_difference": -0.05, "mean_absolute_difference_as_percent_of_the_mean_size": 1.7, "mean_absolute_difference_in_changes_between_members_as_percent_of_their_mean_size": 0.0}, "rev-vdW-DF2 against r²SCAN+rVV10": {"on_each_member's_sign": {"agree": 2, "disagree": 0}, "on_each_pair's_order": {"agree": 1, "disagree": 0}, "mean_difference": 0.465, "mean_absolute_difference_as_percent_of_the_mean_size": 15.8, "mean_absolute_difference_in_changes_between_members_as_percent_of_their_mean_size": 9.4}, "RPBE against r²SCAN+rVV10": {"on_each_member's_sign": {"agree": 2, "disagree": 0}, "on_each_pair's_order": {"agree": 1, "disagree": 0}, "mean_difference": 0.935, "mean_absolute_difference_as_percent_of_the_mean_size": 31.7, "mean_absolute_difference_in_changes_between_members_as_percent_of_their_mean_size": 47.2}}}]}